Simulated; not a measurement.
{"formula": "C5H10N7NaO2", "space_group": "P-1", "property": "surface energy and band edges", "of": {"face": "(1 0 1)", "termination": "H (out of NaH), with O (out of H2O) at 0.92 Å, 2 H (out of H2O) at 1.21 Å, N at 1.53 Å, CN at 1.88 Å, Na (out of NaH) at 2.05 Å and N at 2.19 Å beneath it as cut"}, "method": {"name": "r²SCAN+rVV10 on a slab, with HSE06 for the band edges that are marked so", "program": "dft", "known_error": "In our tests on ten faces, ionisation energies were on average 0.4 eV off in HSE06 and 0.8 in r²SCAN, and up to 1.1 and 1.7 too low (MgO), and seven faces' affinities 0.3 and 0.4 eV off on average, and up to 0.9 and 1.2; the surface energy is untested."}, "notes": ["The band edges are the crystal's own, and leave out the face's states in the gap.", "Layers, chains or molecules can stay where the learned potential left them, with forces under the limit, so the outer atoms' moves are unsure.", "The cut isn't flat, but goes round some atoms.", "The slab is bare and stoichiometric. A learned potential (PET-OMat) chose its cut and starting positions, from which r²SCAN+rVV10 relaxed it, with its middle held. A reconstruction may have been missed.", "The remaining notes are on the crystal's structure and ground state.", "The gap in r²SCAN+rVV10 is typically 20 to 30% too narrow, by our tests."], "caution": "Some of these results are doubtful; see the notes after them.", "values": {"surface_energy_J_per_m2": 0.24, "ionisation_energy_eV": 6.52, "electron_affinity_eV": 1.18, "ionisation_energy_hse06_eV": 7.02, "electron_affinity_hse06_eV": 0.66, "gap_at_face_eV": 5.09, "filled_surface_states_above_valence_top_eV": 0.14, "empty_surface_states_below_conduction_bottom_eV": 0.11, "tensile_surface_stress_averaged_over_directions_N_per_m": 0.1, "outer_atoms_move_out_from_slab_middle_A": {"H": -0.15}}, "structure": {"cell": {"a": 6.919, "b": 8.124, "c": 8.423, "alpha": 92.73, "beta": 91.83, "gamma": 106.25}, "sites": [["Na", "2i", 0.1352, 0.0807, 0.1683], ["C", "2i", 0.1984, 0.5624, 0.6797], ["C", "2i", 0.2136, 0.3475, 0.8823], ["C", "2i", 0.25, 0.5137, 0.0864], ["C", "2i", 0.3953, 0.7599, 0.484], ["C", "2i", 0.4031, 0.676, 0.6363], ["O", "2i", 0.108, 0.1899, 0.4185], ["O", "2i", 0.2013, 0.9516, 0.9245], ["N", "2i", 0.2122, 0.5029, 0.8383], ["N", "2i", 0.2363, 0.6122, 0.9685], ["N", "2i", 0.2369, 0.349, 0.0395], ["N", "2i", 0.2374, 0.8051, 0.4249], ["N", "2i", 0.3004, 0.8854, 0.2929], ["N", "2i", 0.4477, 0.1908, 0.6083], ["N", "2i", 0.4881, 0.8877, 0.2735], ["H", "2i", -0.0154, 0.1799, 0.4772], ["H", "2i", 0.0851, 0.6326, 0.6789], ["H", "2i", 0.1466, 0.4491, 0.5979], ["H", "2i", 0.2094, 0.1768, 0.4972], ["H", "2i", 0.2009, 0.2409, 0.7975], ["H", "2i", 0.2182, 0.8393, 0.9482], ["H", "2i", 0.2679, 0.5618, 0.2092], ["H", "2i", 0.32, 1.0073, 0.8649], ["H", "2i", 0.4585, 0.776, 0.7319], ["H", "2i", 0.5122, 0.6014, 0.63]], "relaxed_in": "r²SCAN+rVV10", "starting_structure": "a measured one from the Crystallography Open Database", "slab": {"atoms": 200, "thickness_A": 20.4, "surface_cell": {"a": 8.12, "b": 11.07, "gamma": 82.0}}}, "ground_state": {"method": "r²SCAN+rVV10", "program": "dft", "energy_above_hull_meV_per_atom": 188, "magnetic_order": "none"}, "notes_on_the_results": {"notes": ["The lowest of the face's empty states lies only 1.29 eV under the vacuum level, and so may reach well outside the face.", "The cut breaks 2.2 Na–N (2.45 Å) bonds per nm², besides 2.2 H···N (1.84 Å) hydrogen bonds, for the two new faces together.", "Another cut of this face gives 0.23 J/m².", "The remaining notes are on the crystal's structure and ground state.", "Its volume ends 5% smaller than in the measured structure from which it began. The calculation leaves out thermal and zero-point expansion."]}, "run_times": {"this_property": ["The learned potential PET-OMat, first guess at the structure, which DFT may not use (50 atoms): 22 s on 4 vCPUs (Intel Xeon).", "The learned potential PET-OMat, screening and relaxations of candidate slabs, 5 runs: from 8 s (at most 128 atoms) to 12 min (at most 200 atoms, 8 faces) on 16 vCPUs, summing to 39 min.", "r²SCAN+rVV10 relaxation in a fixed cell, 12 runs (cell with vacuum): from 37 s (100 atoms, 6 k-points, 11 steps) to 3.7 min (100 atoms, 6 k-points, 18 steps) on 16 vCPUs, summing to 15 min.", "r²SCAN+rVV10 single point, 21 runs: from 7 s (50 atoms, 36 k-points) to 1.7 min (200 atoms, 6 k-points, cell with vacuum) on 16 vCPUs, summing to 10 min.", "r²SCAN+rVV10 single point with band energies, 8 runs: from 6 s (50 atoms, 12 k-points, bands at 1 k-point) to 2.6 min (150 atoms, 9 k-points, bands at 20 k-points, cell with vacuum) on 16 vCPUs, summing to 9.9 min.", "HSE06 single point with band energies (50 atoms, 12 k-points, bands at 4 k-points): 19 s on 16 vCPUs (Intel Xeon).", "HSE06 single point, 6 runs (4 k-points, cell with vacuum): from 58 s (100 atoms) to 4.2 min (150 atoms) on 16 vCPUs, summing to 11 min.", "Together these used 23 vCPU-hours.", "These runs were for 6 cuts of its faces together."]}}